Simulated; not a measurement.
{"formula": "Cs2CdI3Cl", "space_group": "Immm", "property": "spin–orbit splittings at the band edges", "method": {"name": "r²SCAN with spin–orbit coupling", "program": "dft", "known_error": "In our tests on 11 semiconductors with no atom heavier than tellurium, r²SCAN's split-off energies were typically 5% under the measured ones (in Carrier and Wei, arXiv:cond-mat/0403409), while its gaps are usually too narrow, and its spin splittings have had only one test against measurement (Sakano et al., arXiv:1205.3005)."}, "notes": ["The bands, and so the gap, were made self-consistent with spin–orbit coupling, with no atom moved.", "The crystal has an inversion, which with time reversal keeps every level twofold, so no band's spins are split.", "Coordinates of k are in the reciprocal axes of the conventional cell.", "The remaining notes are on the crystal's structure and ground state.", "The gap of a halide in r²SCAN+rVV10 is typically 25 to 35% too narrow, by our tests.", "With spin–orbit coupling a gap in r²SCAN+rVV10 is usually too narrow, so it needn't be nearer the real one than the gap without."], "structure": {"cell": {"a": 5.37, "b": 5.866, "c": 18.827}, "sites": [["Cs", "4i", 0, 0, 0.3607], ["Cd", "2a", 0, 0, 0], ["I", "2d", 0.5, 0, 0.5], ["I", "4i", 0, 0, 0.158], ["Cl", "2b", 0, 0.5, 0.5]], "relaxed_in": "r²SCAN+rVV10", "starting_structure": "a calculated one from the Alexandria database"}, "values": {"r²SCAN_gap_without_the_coupling_eV": 2.38, "r²SCAN_gap_with_the_coupling_eV": 2.2, "valence_top_at": "zone-boundary point k = (0.5, 0.5, 0)", "conduction_bottom_at": "Γ", "valence_spin_splitting_meV": 0, "valence_spin_splitting_coefficient_α_eV_Å": 0, "conduction_spin_splitting_meV": 0, "conduction_spin_splitting_coefficient_α_eV_Å": 0}, "ground_state": {"method": "r²SCAN+rVV10", "program": "dft", "energy_above_hull_meV_per_atom": 30, "magnetic_order": "none"}, "notes_on_the_results": {"notes": ["Without the coupling, the valence edge at the zone-boundary point k = (0.5, 0.5, 0) has three levels within 373 meV. With it, the second pair of levels there lies 172 meV lower than the first, and the third 495 meV lower. The closest fit to one threefold level has a split-off energy of 275 meV. That doesn't count as a value, since levels so far apart may be unrelated, and fit by chance.", "Without the coupling, the conduction edge isn't a threefold level that lies clear of the other bands, so it gets no split-off energy."]}, "run_times": {"this_property": ["r²SCAN single point, 2 runs (7 atoms): 11 s (36 k-points) and 19 s (147 k-points) on 4 vCPUs (Intel Xeon).", "r²SCAN single point with band energies, 2 runs (7 atoms, 36 k-points): 17 s (bands at 36 k-points) and 24 s (bands at 63 k-points) on 4 vCPUs (Intel Xeon).", "r²SCAN+SOC single point with band energies (7 atoms, 36 k-points, with a search for the band edges over many further k-points): 20 s on 16 vCPUs (Intel Xeon).", "Together these used 10 vCPU-minutes."]}}